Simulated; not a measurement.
{"material": "amorphous Ti₀.₉Si₀.₁O₂ on Si₃Ge", "family": "amorphous insulators on silicon, germanium and other cubic channels", "design": {"channel": "Si3Ge", "host": "Ti", "guest": "Si", "share": 0.1, "nitrogen": 0}, "what": "one cell of amorphous Ti₀.₉Si₀.₁O₂", "formula": "Ti32O72Si4", "method": "Quenched from the melt with the learned potential PET-MAD, which also gave the vibrations, and relaxed with its cell in r²SCAN (our DFT code). The gap with vibrations is from one snapshot, so its difference from the gap at rest is noisy. A gap is at Γ. It passes over one filled level for every 20 anions, and up to as many empty ones that are spread over fewer than ten atoms. The number of empty levels that are passed over is 3 in r²SCAN, 1 in HSE06, and in dielectric-dependent PBE0 1 at rest and 1 in the snapshot. So those four gaps may not all end on the same level. With 1 empty level passed over in each, and the same filled ones, the gaps would be 3.59, 4.83, 5.58 and 5.30 eV. Our DFT code is version 0.2.0, and VASP is version 6.6.1, in our patched build r10. PET-MAD gives forces in two ways, as the gradient of its energy and by a quicker direct prediction, which needn't agree with it. This cell was quenched with the gradient, and the glasses in the method's own check against measurements with the direct forces. The optical permittivity is from r²SCAN in VASP.", "check_against_measurements": {"summary": "This method failed its check, against internal photoemission from one group on 12 channels and photoemission from seven groups on silicon. Between channels, a change in the insulator's conduction edge over the channel's valence edge was 0.68 eV off (root mean square), where 0.5 was allowed and predicting no change gives 0.70. A change of insulator was 0.69 eV off for electrons, against 0.64, and 0.87 for holes, against 0.92. Without silica, both were about twice as far off as predicting no change. Against internal photoemission, the conduction edges of insulators other than silica lay 0.5 eV too low on silicon, on average, and 0.5 eV too high on germanium. Barriers for holes were 0.7 eV too high on average, and Al₂O₃'s and HfO₂'s on silicon 0.9 to 2.3 eV too high. Nine of the alloy channels weren't compared, SiGe among them. The channel's gap, which the barrier for electrons subtracts, is unchecked, as are the density, the permittivity and the bonds.", "properties": {}}, "caveats": ["By our own rule, a cell is partly crystallised if its cations' strongest Bragg peak is over half a perfect crystal's. Glassy ones have 0.15 to 0.4 of it, and some lie between.", "The hybrid's gaps of these glasses can miss those of real films by about 2 eV either way. Silica's is 9.9 eV against a measured 8.9 (Afanas'ev and Stesmans, 2000)."], "quench_ps": 13.8, "partly_crystallised": false, "density_g_cm3": 2.962, "optical_permittivity_zz": 4.038, "gap_ev": {"r2scan": 3.729, "hse06": 4.833, "dielectric_dependent_pbe0": 5.578, "dielectric_dependent_pbe0_with_vibrations": 5.301}, "cations": {"Si": {"anions_around": 4.0, "median_bond_angstrom": 1.627}, "Ti": {"anions_around": 4.969, "median_bond_angstrom": 1.879}}, "largest_force_left_ev_angstrom": 0.059, "structure_from_learned_potential": {"lattice_angstrom": [[11.589, 0.0, 0.0], [0.0, 11.589, 0.0], [0.0, 0.0, 11.589]], "sites_fractional": [["Ti", 0.6203, 0.8958, 0.717], ["O", 0.2134, 0.3941, 0.8395], ["O", 0.8203, 0.4118, 0.0505], ["Ti", 0.8088, 0.842, 0.4689], ["Ti", 0.0768, 0.6328, 0.0054], ["Ti", 0.2233, 0.096, 0.9816], ["O", 0.6857, 0.8065, 0.571], ["Ti", 0.948, 0.4435, 0.1316], ["Ti", 0.4221, 0.0613, 0.1848], ["O", 0.0444, 0.4482, 0.002], ["Ti", 0.9094, 0.3212, 0.3677], ["O", 0.3534, 0.4885, 0.5804], ["O", 0.6439, 0.7704, 0.8071], ["Ti", 0.6834, 0.4777, 0.0792], ["Ti", 0.0309, 0.1539, 0.1814], ["Ti", 0.4252, 0.0374, 0.5179], ["Ti", 0.6935, 0.473, 0.329], ["O", 0.1411, 0.2305, 0.6235], ["Ti", 0.7897, 0.3013, 0.7411], ["O", 0.9765, 0.6081, 0.1436], ["O", 0.0567, 0.7787, 0.9985], ["O", 0.3665, 0.2826, 0.9965], ["O", 0.0468, 0.0181, 0.4845], ["Ti", 0.0626, 0.4314, 0.8338], ["O", 0.719, 0.5778, 0.2045], ["O", 0.6182, 0.3886, 0.1992], ["Si", 0.3203, 0.6541, 0.8865], ["O", 0.3516, 0.7899, 0.8972], ["O", 0.0929, 0.4679, 0.6638], ["O", 0.519, 0.9662, 0.8245], ["O", 0.5787, 0.5412, 0.6745], ["O", 0.4638, 0.3576, 0.7863], ["O", 0.7374, 0.3128, 0.3958], ["O", 0.8493, 0.7374, 0.3531], ["Ti", 0.0319, 0.9124, 0.6514], ["O", 0.5349, 0.9561, 0.1966], ["O", 0.5226, 0.5279, 0.3552], ["O", 0.3132, 0.0358, 0.2829], ["O", 0.9998, 0.318, 0.2141], ["Ti", 0.5011, 0.5156, 0.5326], ["O", 0.4914, 0.6873, 0.1919], ["O", 0.934, 0.1582, 0.3298], ["O", 0.8024, 0.1864, 0.8504], ["O", 0.3996, 0.4722, 0.1718], ["Ti", 0.0199, 0.3238, 0.601], ["O", 0.3894, 0.1128, 0.6528], ["O", 0.859, 0.454, 0.293], ["O", 0.1607, 0.1869, 0.0869], ["O", 0.7403, 0.9887, 0.7222], ["Si", 0.9289, 0.0884, 0.4541], ["O", 0.1194, 0.989, 0.9697], ["O", 0.6905, 0.2293, 0.6408], ["Si", 0.9243, 0.689, 0.7962], ["O", 0.5603, 0.8269, 0.0155], ["O", 0.3172, 0.6311, 0.3188], ["Ti", 0.1802, 0.9899, 0.3722], ["O", 0.8463, 0.6332, 0.6941], ["O", 0.9984, 0.7996, 0.7574], ["O", 0.255, 0.636, 0.7641], ["O", 0.9672, 0.3238, 0.7748], ["O", 0.6309, 0.8156, 0.3495], ["O", 0.1832, 0.9531, 0.6729], ["Ti", 0.63, 0.2446, 0.498], ["O", 0.0205, 0.5947, 0.8468], ["O", 0.4577, 0.6809, 0.507], ["O", 0.5365, 0.122, 0.4512], ["O", 0.7345, 0.7776, 0.1188], ["O", 0.5682, 0.3947, 0.989], ["Ti", 0.2243, 0.5594, 0.6346], ["Ti", 0.4708, 0.3447, 0.1122], ["Ti", 0.7482, 0.5247, 0.6377], ["Ti", 0.6951, 0.7377, 0.9509], ["O", 0.3647, 0.0196, 0.0312], ["O", 0.9353, 0.8309, 0.5489], ["Ti", 0.2321, 0.1015, 0.6547], ["Ti", 0.2993, 0.7428, 0.4279], ["O", 0.8616, 0.9365, 0.9363], ["Ti", 0.591, 0.8092, 0.1919], ["O", 0.9702, 0.0367, 0.7224], ["Ti", 0.8475, 0.042, 0.8196], ["O", 0.0248, 0.3798, 0.4529], ["O", 0.2065, 0.6767, 0.5358], ["O", 0.6973, 0.5371, 0.4841], ["Ti", 0.9811, 0.9282, 0.0362], ["O", 0.5329, 0.3604, 0.5112], ["O", 0.9419, 0.8515, 0.1705], ["Ti", 0.3322, 0.2954, 0.8495], ["O", 0.2657, 0.0685, 0.4927], ["O", 0.4686, 0.2102, 0.19], ["O", 0.5128, 0.9244, 0.5995], ["O", 0.2521, 0.1531, 0.8295], ["O", 0.8455, 0.7084, 0.9099], ["O", 0.4347, 0.5736, 0.8814], ["O", 0.9147, 0.2044, 0.5351], ["Ti", 0.5492, 0.4763, 0.8364], ["O", 0.9423, 0.0831, 0.0838], ["O", 0.819, 0.0016, 0.449], ["O", 0.845, 0.4038, 0.6157], ["Ti", 0.5436, 0.8076, 0.4818], ["Ti", 0.4476, 0.903, 0.9419], ["Si", 0.4319, 0.5781, 0.2582], ["O", 0.4031, 0.8789, 0.4313], ["O", 0.2327, 0.6169, 0.9899], ["O", 0.6496, 0.5909, 0.9642], ["O", 0.7138, 0.4287, 0.7897], ["O", 0.0951, 0.0296, 0.2508], ["O", 0.1862, 0.8364, 0.372], ["Ti", 0.8655, 0.7227, 0.2032]]}, "structure_after_r2scan": {"lattice_angstrom": [[11.788, -0.142, 0.259], [-0.142, 11.746, -0.34], [0.259, -0.34, 11.338]], "sites_fractional": [["Ti", 0.6237, 0.896, 0.7177], ["O", 0.2189, 0.3924, 0.842], ["O", 0.8229, 0.4084, 0.0444], ["Ti", 0.8219, 0.8505, 0.4783], ["Ti", 0.0789, 0.6412, 0.0175], ["Ti", 0.2068, 0.0908, 0.9754], ["O", 0.6866, 0.8153, 0.5593], ["Ti", 0.9422, 0.4453, 0.1323], ["Ti", 0.4082, 0.0617, 0.1699], ["O", 0.0473, 0.4495, 0.0079], ["Ti", 0.9041, 0.3373, 0.3716], ["O", 0.3618, 0.5003, 0.5761], ["O", 0.6707, 0.7719, 0.7917], ["Ti", 0.6872, 0.4744, 0.0682], ["Ti", 0.0227, 0.1525, 0.1939], ["Ti", 0.4269, 0.0394, 0.5247], ["Ti", 0.6941, 0.4738, 0.3256], ["O", 0.1516, 0.2367, 0.6204], ["Ti", 0.7963, 0.2857, 0.7035], ["O", 0.9662, 0.6127, 0.1457], ["O", 0.0654, 0.7839, 0.0117], ["O", 0.3662, 0.2859, 0.9961], ["O", 0.0518, 0.0327, 0.493], ["Ti", 0.0727, 0.4371, 0.8384], ["O", 0.7256, 0.5757, 0.1975], ["O", 0.6193, 0.3912, 0.1942], ["Si", 0.3255, 0.6487, 0.9055], ["O", 0.3496, 0.7854, 0.9244], ["O", 0.1111, 0.4719, 0.663], ["O", 0.5225, 0.9492, 0.84], ["O", 0.5845, 0.5439, 0.6834], ["O", 0.4618, 0.3575, 0.7815], ["O", 0.7339, 0.3159, 0.3807], ["O", 0.8306, 0.7458, 0.3527], ["Ti", 0.0384, 0.904, 0.6632], ["O", 0.4959, 0.9343, 0.1421], ["O", 0.5303, 0.5353, 0.3564], ["O", 0.3045, 0.0366, 0.2767], ["O", 0.9786, 0.3162, 0.2116], ["Ti", 0.5134, 0.5269, 0.5365], ["O", 0.4952, 0.6601, 0.1739], ["O", 0.9339, 0.1704, 0.3555], ["O", 0.8057, 0.1965, 0.8309], ["O", 0.3964, 0.4542, 0.1897], ["Ti", 0.0379, 0.3307, 0.6035], ["O", 0.384, 0.1226, 0.6601], ["O", 0.8622, 0.4684, 0.3025], ["O", 0.1484, 0.1836, 0.0904], ["O", 0.7381, 0.9944, 0.721], ["Si", 0.9338, 0.099, 0.4766], ["O", 0.0984, 0.989, 0.9548], ["O", 0.6859, 0.2195, 0.6136], ["Si", 0.9348, 0.6829, 0.8048], ["O", 0.5591, 0.7914, 0.995], ["O", 0.33, 0.6365, 0.3294], ["Ti", 0.1746, 0.9933, 0.374], ["O", 0.859, 0.6195, 0.7036], ["O", 0.0095, 0.7914, 0.7639], ["O", 0.2661, 0.6307, 0.7791], ["O", 0.9721, 0.3425, 0.7692], ["O", 0.6009, 0.8253, 0.327], ["O", 0.1848, 0.9561, 0.6721], ["Ti", 0.6194, 0.2475, 0.4787], ["O", 0.028, 0.5963, 0.8563], ["O", 0.4805, 0.6873, 0.5253], ["O", 0.5257, 0.1218, 0.4378], ["O", 0.7216, 0.7708, 0.1117], ["O", 0.5693, 0.3917, 0.9839], ["Ti", 0.2371, 0.5697, 0.6368], ["Ti", 0.4734, 0.3391, 0.11], ["Ti", 0.7556, 0.5164, 0.6391], ["Ti", 0.6998, 0.7279, 0.9368], ["O", 0.3453, 0.0257, 0.0214], ["O", 0.9459, 0.8297, 0.5524], ["Ti", 0.2271, 0.1056, 0.6535], ["Ti", 0.2886, 0.7563, 0.4298], ["O", 0.8472, 0.9449, 0.9369], ["Ti", 0.5741, 0.7948, 0.1704], ["O", 0.9711, 0.027, 0.734], ["Ti", 0.8422, 0.0484, 0.8218], ["O", 0.0323, 0.3678, 0.4493], ["O", 0.2141, 0.694, 0.5536], ["O", 0.6962, 0.5358, 0.4863], ["Ti", 0.9653, 0.9254, 0.0312], ["O", 0.5347, 0.3663, 0.5058], ["O", 0.9191, 0.8513, 0.1652], ["Ti", 0.3317, 0.2936, 0.8478], ["O", 0.2723, 0.0654, 0.4924], ["O", 0.4752, 0.2024, 0.1769], ["O", 0.5224, 0.9382, 0.6], ["O", 0.2375, 0.1568, 0.83], ["O", 0.8578, 0.7149, 0.923], ["O", 0.4388, 0.5724, 0.8952], ["O", 0.9187, 0.2, 0.5828], ["Ti", 0.5496, 0.4752, 0.8339], ["O", 0.9335, 0.0742, 0.1012], ["O", 0.8301, 0.0058, 0.4643], ["O", 0.8497, 0.4025, 0.5849], ["Ti", 0.5441, 0.8151, 0.479], ["Ti", 0.4501, 0.8954, 0.9655], ["Si", 0.4362, 0.5701, 0.2631], ["O", 0.3954, 0.8766, 0.4449], ["O", 0.232, 0.6131, 0.0075], ["O", 0.6654, 0.5767, 0.9433], ["O", 0.7166, 0.4131, 0.7636], ["O", 0.0886, 0.0333, 0.2586], ["O", 0.1798, 0.8392, 0.3708], ["Ti", 0.8476, 0.7214, 0.1978]]}, "run_times": ["r²SCAN and HSE06 on the channel's crystal in our DFT code (8 atoms): 120 s on 16 vCPUs (Intel Xeon).", "melt and quench of the insulator on the channel with PET-MAD, 10 runs (224 atoms): 777 to 1,998 s each on 16 vCPUs (AMD EPYC, Intel Xeon).", "r²SCAN relaxation of the stack in our DFT code, 10 runs (224 atoms): 154 to 647 s each on 16 vCPUs (AMD EPYC, Intel Xeon).", "melt, quench and vibrations of the glass with PET-MAD, on its energy's gradient, 6 runs (108 atoms): 4,303 to 5,772 s each on 4 vCPUs (AMD EPYC).", "r²SCAN relaxation of the glass in our DFT code, 6 runs (108 atoms): 199 to 371 s each on 16 vCPUs (AMD EPYC, Intel Xeon).", "levels of the glass in our DFT code, once with HSE06 and twice with dielectric-dependent PBE0, 6 runs (108 atoms): 349 to 1,099 s each on 16 vCPUs (AMD EPYC, Intel Xeon)."]}